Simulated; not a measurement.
{"formula": "LiSbF6", "space_group": "R-3", "property": "point defect", "of": {"defect": "Mo on Sb's site"}, "method": {"name": "HSE06 supercell at one k-point, with the atoms held where r²SCAN left them after a search in PBEsol, and corrected for its size", "program": "VASP 6.6.1, with our DFT code for the band gap and the permittivities, and pydefect 0.10.1 for the correction"}, "notes": ["Charges from +1 to −1 were calculated, in a supercell of 64 atoms whose images lie 10.2 Å apart. There, at one mean-value k-point, away from Γ, VASP relaxed eleven defect structures with PBEsol, and then, with r²SCAN, the best at each charge that the defect held. A relaxation stops, often at its first step in the second functional, once it is predicted to gain under 4 meV more in the first or 8 meV in the second, and that gain is counted. One that runs out of steps may have up to 50 meV left. The size correction (after Kumagai and Oba) uses a static permittivity of 4.7 to 5.2 by axis.", "Where Mo has a partly filled d or f shell, its levels are less sure, since its structures and spins come from semilocal functionals, and a hybrid too can misplace such a shell.", "Each charge's spin was chosen at a k-point that splits degenerate levels, and in PBEsol unless another came close there, so a higher one may be the true one. Only the nearest neighbours are listed, so longer bonds may be left out.", "The remaining notes are on the crystal's structure and ground state.", "The gap of a halide in r²SCAN is typically 25 to 35% too narrow, by our tests."], "caution": "Some of these results are doubtful; see the notes after them.", "structure": {"cell": {"a": 5.09, "c": 13.609}, "sites": [["Li", "3a", 0, 0, 0], ["Sb", "3b", 0, 0, 0.5], ["F", "18f", 0.0113, 0.3856, 0.2471]], "relaxed_in": "r²SCAN", "starting_structure": "a calculated one from the Materials Project"}, "values": {"host_band_gap_eV": 7.76, "stable_charges": [1, 0, -1], "transition_levels": [{"charges": "+1/0", "above_valence_band_eV": 4.04, "below_conduction_band_eV": 3.72}, {"charges": "0/-1", "above_valence_band_eV": 6.45, "below_conduction_band_eV": 1.32}]}, "ground_state": {"method": "r²SCAN", "program": "our DFT code", "energy_above_hull_meV_per_atom": 0, "magnetic_order": "none"}, "notes_on_the_results": {"notes": ["VASP then ran HSE06 on three of the defect's structures and on the perfect cell, with the atoms held. Those are the states that were stable in r²SCAN or might become so, with any other spin that lay lowest in PBEsol but that neither of the two could hold, and the hybrid hasn't tested any other charge. The valence-band top is the perfect cell's highest level, moved by r²SCAN's step from its k-point to the true top, and the gap of 7.8 eV is HSE06's by our DFT code. These values leave out spin–orbit coupling, which hardly changes the ground state's gap.", "As the Fermi level rises through the gap, the defect's charge goes from +1 to 0, then −1. (+1/0) lies 4.04 eV above the valence-band top and 3.72 eV below the conduction-band bottom. (0/−1) lies 6.45 eV above the valence-band top and 1.32 eV below the conduction-band bottom.", "Counting from the valence-band top, the study from r²SCAN's energies, in the same gap, has (+1/0) at 4.38 eV; (0/−1) at 6.72 eV.", "At a charge of +1, it has 6 F at 1.84 Å, where Sb had 6 F at 1.89 Å. At a charge of 0, with one unpaired electron and 89% of the atoms' spin on one Mo, it has 6 F at 1.88 to 1.91 Å, where Sb had 6 F at 1.89 Å. At a charge of −1, with two unpaired electrons and 92% of the atoms' spin on one Mo, it has 6 F at 1.97 Å, where Sb had 6 F at 1.89 Å.", "In the study in r²SCAN, the last electron at a charge of −1 is bound hardly more deeply, if at all, than one that traps itself in the perfect crystal, which gains 1.34 eV with its self-interaction avoided. So it may belong or pass to the host, and that charge may not be stable. HSE06 often makes so wide a gap too narrow, by a few tenths of an eV or, in the widest, by over 2 eV, so levels may lie further from one edge or both than is given, and one just inside the true gap may be missed.", "The remaining notes are on the crystal's structure and ground state.", "Learned potentials relaxed some other structures of this formula and put them higher, and DFT didn't calculate them, so one may still be lower."], "on_the_method": {"known_error": "Twenty donors' levels were 0.13 eV from measured ones on average, but the eight deeper than 0.1 eV were 0.3 off and the worst 1.2."}}, "run_times": {"this_property": ["Our DFT code, r²SCAN single point (8 atoms, 98 k-points): 5 s on 4 vCPUs (AMD EPYC).", "Our DFT code, HSE06 single point with band energies (8 atoms, 4×4×4 k-mesh, bands at 1 k-point): 11 s on 16 vCPUs (AMD EPYC).", "Our DFT code, r²SCAN single point with band energies (8 atoms, 6×6×6 k-mesh, bands at 4 k-points): 4 s on 4 vCPUs (AMD EPYC).", "Our DFT code, r²SCAN DFPT Γ-point phonons, permittivity and Born charges with their ground state (8 atoms, 98 k-points, further k-points of its own for the field's response): 11 s on 16 vCPUs (AMD EPYC).", "pydefect, finite-size charge corrections, 12 runs: 2 s each on 4 vCPUs, summing to 24 s.", "Its runs, timed or not, include those on the perfect crystal, and the semilocal search for the defect's structures."]}}